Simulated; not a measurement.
{"formula": "ZnGa2SiAs4", "space_group": "I-42m", "property": "point defect", "of": {"defect": "C on As's site"}, "method": {"name": "r²SCAN supercell at one k-point, searched from several starting structures in PBEsol, corrected for its size, and set against HSE06's band edges", "program": "VASP 6.6.1, with our DFT code for the band edges and the permittivity, and pydefect 0.10.1 for the correction", "known_error": "Twenty-four acceptors' levels were 0.26 eV from measured ones on average, and mostly too deep; formation energies were 0.5 eV off for Schottky and Frenkel pairs, nearly all in halides, and a like calculation of neutral oxygen vacancies was 0.8 eV off."}, "notes": ["Charges from +1 to −1 were calculated, in a supercell of 48 atoms whose images lie 10.5 Å apart. There, at one mean-value k-point, away from Γ, VASP relaxed eight defect structures with PBEsol, and then, with r²SCAN, the best at each charge that the defect held. A relaxation stops, often at its first step in the second functional, once it is predicted to gain under 4 meV more in the first or 8 meV in the second, and that gain is counted. One that runs out of steps may have up to 50 meV left. The size correction (after Kumagai and Oba) uses a static permittivity of 13.1.", "Only the nearest neighbours are listed, so longer bonds may be left out.", "The remaining notes are on the crystal's structure and ground state.", "The gap in r²SCAN is typically 20 to 30% too narrow, by our tests."], "caution": "Some of these results are doubtful; see the notes after them.", "structure": {"cell": {"a": 5.637, "c": 11.126}, "sites": [["Zn", "2a", 0, 0, 0], ["Ga", "4d", 0, 0.5, 0.25], ["Si", "2b", 0, 0, 0.5], ["As", "8i", 0.2435, 0.2435, 0.3781]], "relaxed_in": "r²SCAN", "starting_structure": "a calculated one from the Alexandria database"}, "values": {"host_band_gap_eV": 1.68, "stable_charges": [0, -1], "transition_levels": [{"charges": "0/-1", "above_valence_band_eV": 0.02, "below_conduction_band_eV": 1.66, "kind": "shallow acceptor"}], "formation_energy_with_fermi_level_at_valence_band_top_eV": {"0": 2.75, "-1": 2.77}, "formation_energy_with_fermi_level_in_mid_gap_eV": 1.93, "growth_for_these_energies": {"favours_the_defect": "most", "chemical_potentials_from_elements_at_0_K_eV": {"C": -0.15, "As": -0.23}, "in_equilibrium_with": ["solid GaAs from the Materials Project", "solid Zn₃As₂ from the Materials Project", "solid ZnAs₂ from the Materials Project", "solid SiC from the Materials Project"]}}, "ground_state": {"method": "r²SCAN", "program": "our DFT code", "energy_above_hull_meV_per_atom": 1, "magnetic_order": "none"}, "notes_on_the_results": {"notes": ["Aligned by the mean electrostatic potential, HSE06's valence-band top lies 0.19 eV below r²SCAN's, and its conduction-band bottom 0.22 eV above r²SCAN's, whose gap is 1.27 eV with the supercell's settings. Unless it is said below, a deep level stays put while those edges move, so its depth changes by that edge's shift.", "The level (0/−1) is shallow: no deeper state of its hole was found by a search that began in PBEsol, and a hydrogen-like model with a calculated band mass of 0.29 free-electron masses binds it by roughly 0.023 eV.", "At a charge of −1, it has 1 Si at 1.88 Å, 2 Ga at 2.05 Å and 1 Zn at 2.08 Å, where As had 1 Si at 2.37 Å, 1 Zn at 2.45 Å and 2 Ga at 2.45 Å.", "With the Fermi level at the valence-band top, the formation energy is 4.57 eV at a charge of +1. By these runs that charge is never stable, and in a larger cell the defect may not keep it."]}, "run_times": {"this_property": ["Our DFT code, r²SCAN single point (8 atoms, 75 k-points): 11 s on 4 vCPUs (AMD EPYC).", "Our DFT code, HSE06 single point with band energies (8 atoms, 5×5×5 k-mesh, bands at 3 k-points): 82 s on 16 vCPUs (AMD EPYC).", "Our DFT code, r²SCAN single point with band energies (8 atoms, 5×5×5 k-mesh, bands at 4 k-points): 11 s on 4 vCPUs (AMD EPYC).", "Our DFT code, r²SCAN DFPT Γ-point phonons, permittivity and Born charges with their ground state (8 atoms, 147 k-points, 8×8×8 k-mesh for the density and further k-points of its own for the field's response): 42 s on 16 vCPUs (AMD EPYC).", "pydefect, finite-size charge corrections, 7 runs: 2 to 9 s each on 4 vCPUs (AMD EPYC), summing to 33 s.", "Its runs, timed or not, include those on the perfect crystal, and any on an element, but not those behind its hull of competing phases."]}}